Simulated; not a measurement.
{"formula": "ScIn4", "space_group": "I4/m", "property": "Bader charges", "method": {"name": "r²SCAN, with Bader's analysis of the density", "program": "our DFT code", "known_error": "In our tests on over 100 crystals, our DFT code's and VASP's mean charges of an element differed by 0.01 e in the median, and by about 0.3 e at most, in perchlorates, where our DFT code's match a calculation with all the electrons."}, "notes": ["A Bader charge is not an oxidation state: in a salt it's usually smaller, and in an alloy it also counts how the atoms share the space.", "Our own script averages the atoms' charges, and gives any maximum of the density on a bond between two like atoms of a non-metal or metalloid to those atoms.", "Electrons between the atoms, as in an electride, count as an atom's unless the density has a maximum there."], "caution": "The crystal's structure or ground state is in some doubt; see the notes after the results.", "structure": {"cell": {"a": 7.473, "c": 4.276}, "sites": [["Sc", "2a", 0, 0, 0], ["In", "8h", 0.2016, 0.3938, 0]], "relaxed_in": "r²SCAN", "starting_structure": "a calculated one from the Alexandria database"}, "values": {"mean_charges_e": {"Sc": 1.39, "In": -0.35}, "mean_basin_volumes_Å3": {"Sc": 13.8, "In": 26.4}}, "ground_state": {"method": "r²SCAN", "program": "our DFT code", "energy_above_hull_meV_per_atom": 113, "magnetic_order": "none"}, "notes_on_the_results": {"notes": ["The remaining notes are on the crystal's structure and ground state.", "The crystal lies 113 meV per atom above another structure of this formula, one from our own calculations in space group Im-3m."]}, "run_times": {"this_property": ["Our DFT code, r²SCAN single point with Bader charges (5 atoms, 768 k-points): 9 s on 4 vCPUs (AMD EPYC)."]}}